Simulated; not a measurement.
{"formula": "ZnVP2O7", "space_group": "P-1", "property": "magnetic ground state among collinear orders", "method": {"name": "r²SCAN+U (U = 1 eV on V)", "program": "dft", "known_error": "On oxides and halides with a U in our tests, it told rightly whether a magnet has a net moment or is an antiferromagnet in 158 of 184, missed measured ordered moments by 0.3 μB on average, and gave an order to 10 of 11 that really have none. Its competing phases and elements may have used any of our builds. Put on one zero, their energies agreed within 0.13 meV per atom in nine of ten, but about one magnetic run in fifty ended in another state."}, "notes": ["The moments are spins alone, and a site's is that within a sphere whose radius is about 0.4 of its atom's shortest bond.", "In our tests on oxides, the gap in r²SCAN with a U missed measured ones by 0.5 eV on average, and was about as often too wide as too narrow."], "caution": "Some of these results are doubtful; see the notes after them.", "values": {"magnetic_order": "antiferromagnetic", "kind_of_order_is_decided_in_this_method": true, "net_moment_μB_per_formula_unit": 0.0, "site_moments_μB": {"V": [2.27, -2.27]}, "list_of_orders": [{"order": "spins opposed in all of the V–V pairs at 3.35 Å, all at 5.03 Å, half at 5.39 Å, all at 5.54 Å and none at 5.58 Å", "energy_meV_per_magnetic_atom": -3.0}, {"order": "the ground state's order (spins opposed in all of the V–V pairs at 3.35 Å, all at 5.03 Å, all at 5.39 Å, all at 5.54 Å and none at 5.58 Å)", "energy_meV_per_magnetic_atom": -2.9}, {"order": "spins opposed in all of the V–V pairs at 3.35 Å, none at 5.03 Å, none at 5.39 Å, all at 5.54 Å and none at 5.58 Å", "energy_meV_per_magnetic_atom": -2.6}, {"order": "spins opposed in all of the V–V pairs at 3.35 Å, none at 5.03 Å, half at 5.39 Å, none at 5.54 Å and all at 5.58 Å", "energy_meV_per_magnetic_atom": -2.6}, {"order": "parallel spins", "energy_meV_per_magnetic_atom": 0}]}, "structure": {"cell": {"a": 5.581, "b": 6.454, "c": 7.316, "alpha": 81.7, "beta": 87.41, "gamma": 71.12}, "sites": [["Zn", "2i", 0.2471, 0.152, 0.207], ["V", "2i", 0.3372, 0.6629, 0.6507], ["P", "2i", 0.1823, 0.684, 0.0935], ["P", "2i", 0.2327, 0.1977, 0.6208], ["O", "2i", 0.0543, 0.2078, 0.4655], ["O", "2i", 0.0813, 0.2798, 0.7982], ["O", "2i", 0.1014, 0.6936, 0.8941], ["O", "2i", 0.2894, 0.8625, 0.1209], ["O", "2i", 0.3456, 0.449, 0.1685], ["O", "2i", 0.3895, 0.3507, 0.5706], ["O", "2i", 0.3998, 0.9604, 0.6831]], "relaxed_in": "r²SCAN+U (U = 1 eV on V)", "starting_structure": "a calculated one from the Alexandria database"}, "ground_state": {"method": "r²SCAN+U", "program": "dft", "energy_above_hull_meV_per_atom": 20}, "notes_on_the_results": {"notes": ["By their coarse meshes of k-points, the list's energies can be several meV off.", "Another structure of this formula, one from the Materials Project in space group P2_1/c, lies 6 meV per atom below the crystal.", "Spins are opposed in all of the V–V pairs at 3.33 Å. The spins form alternating (001) layers, 2.2 to 5.1 Å apart.", "This is the lowest state found from 17 collinear starts. The list's distances and energies, per V, are from rougher runs with fewer k-points, on the structure relaxed from parallel spins. With the two compared states relaxed and with the full k-points, this state lies 3.6 meV per V below parallel spins. The order that is lowest in the list has no final run to set against this one, so the pattern of the opposed spins is in doubt. The list leaves out further states, from −2.4 up."]}}